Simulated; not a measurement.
{"formula": "Al2MoO6", "space_group": "P4_2/mnm", "property": "point defect", "of": {"defect": "Mo on Al's site"}, "method": {"name": "r²SCAN supercell at one k-point, searched from several starting structures in PBEsol, relaxed in VASP, given its energies by single points in our DFT code, corrected for its size, and set against HSE06's band edges", "program": "VASP 6.6.1 for the supercells' structures, with our DFT code for their energies, our DFT code for the band edges and the permittivity, and pydefect 0.10.1 for the correction", "known_error": "This sort of defect wasn't checked systematically, but donors' levels deeper than 0.1 eV were 0.4 eV from measured ones on average, and anion vacancies' 0.6 eV; formation energies were 0.5 eV off for Schottky and Frenkel pairs, nearly all in halides, and a like calculation of neutral oxygen vacancies was 0.8 eV off. All those tests but the oxygen vacancies' had VASP's energies for the supercells, and not our DFT code's. The cells weren't relaxed again in our DFT code, which would usually change the energies only slightly. A capture's relaxation and emission peak are more sensitive to that."}, "notes": ["Charges from +3 to +1 were calculated, in a supercell of 90 atoms whose images lie 9.7 Å apart. There, at one mean-value k-point, away from Γ, VASP relaxed eleven defect structures with PBEsol, and then, with r²SCAN, the best at each charge that the defect held. A relaxation stops, often at its first step in the second functional, once it is predicted to gain under 4 meV more in the first or 8 meV in the second, and that gain is counted. One that runs out of steps may have up to 50 meV left. The size correction (after Kumagai and Oba) uses a static permittivity of 25.", "Where Mo has a partly filled d or f shell, its levels are less sure, since r²SCAN misplaces such a shell.", "Each charge's spin was chosen at a k-point that splits degenerate levels, and in PBEsol unless another came close there, so a higher one may be the true one. Only the nearest neighbours are listed, so longer bonds may be left out.", "The remaining notes are on the crystal's structure and ground state.", "The gap in r²SCAN is typically 20 to 30% too narrow, by our tests."], "caution": "Some of these results are doubtful; see the notes after them.", "structure": {"cell": {"a": 4.487, "c": 8.572}, "sites": [["Al", "4e", 0, 0, 0.336], ["Mo", "2a", 0, 0, 0], ["O", "4f", 0.305, 0.305, 0], ["O", "8j", 0.3019, 0.3019, 0.3338]], "relaxed_in": "r²SCAN", "starting_structure": "a calculated one from the Alexandria database"}, "values": {"host_band_gap_eV": 2.21, "stable_charges": [3, 2, 1, 0], "further_charges_may_be_stable": true, "transition_levels": [{"charges": "+3/+2", "above_valence_band_eV": 1.29, "below_conduction_band_eV": 0.92, "kind": "electron localised at the defect"}, {"charges": "+2/+1", "above_valence_band_eV": null, "below_conduction_band_eV": null}, {"charges": "+1/0", "above_valence_band_eV": null, "below_conduction_band_eV": null}], "formation_energy_with_fermi_level_at_valence_band_top_eV": {"+3": -5.96, "+2": -4.67, "+1": -2.63, "0": null}, "formation_energy_with_fermi_level_in_mid_gap_eV": null, "growth_for_these_energies": {"favours_the_defect": "most", "chemical_potentials_from_elements_at_0_K_eV": {"Mo": -2.27, "Al": -5.18}, "in_equilibrium_with": ["the phases into which the crystal would decompose, in its place", "solid Al₂O₃ from the Materials Project", "solid Al₂Mo₃O₁₂ from the Materials Project", "solid Mo₄O₁₁ from OQMD"]}, "opposite_growth": {"chemical_potentials_from_elements_at_0_K_eV": {"Mo": -5.14, "Al": -6.62}, "in_equilibrium_with": ["the phases into which the crystal would decompose, in its place", "O₂ gas at 1000 K and 1 bar", "solid Al₂O₃ from the Materials Project", "solid Al₂Mo₃O₁₂ from the Materials Project"], "adds_to_formation_energy_eV": 1.44}, "unpaired_electrons": {"+3": 0, "+2": 1, "+1": 0}, "capture_of_a_carrier": {"charge_before": 2, "captures": "hole", "zero_phonon_line_eV": 1.29, "relaxation_energy_eV": 0.91, "mean_phonon_energy_meV": 75, "huang_rhys_factor": 12.1, "classical_barrier_to_nonradiative_capture_eV": 0.04, "emission_peak_if_radiative_eV": null, "emission_width_at_300_K_eV": null}}, "ground_state": {"method": "r²SCAN", "program": "our DFT code", "energy_above_hull_meV_per_atom": 60, "magnetic_order": "none"}, "notes_on_the_results": {"notes": ["Its formation energy is below zero at every Fermi level, so either the crystal takes up this defect in bulk, or a competing phase that would limit it isn't listed.", "Aligned by the mean electrostatic potential, HSE06's valence-band top lies 0.77 eV below r²SCAN's, and its conduction-band bottom 0.22 eV above r²SCAN's, whose gap is 1.22 eV with the supercell's settings. Unless it is said below, a deep level stays put while those edges move, so its depth changes by that edge's shift.", "The formation energies and levels are from single points in our DFT code with r²SCAN, at the same k-point, on the structures that VASP relaxed: the perfect cell's and the defect's at charges of +3, +2 and +1, and also as the trapped electron distorts it. The elements' energies are our DFT code's too, as the chemical potentials are. The structures, the spins, the orbitals that decide which states count, the band masses and the relaxation that follows a capture are VASP's. So are r²SCAN's own gap and band edges above, and the energy by which the perfect crystal traps a carrier, which therefore compares only roughly with the energies here.", "At the level (+3/+2) the electron is localised on a single Mo (one with 6 O neighbours). Its energy is taken from the orbital that it fills, in the distorted cell with that orbital empty, since r²SCAN would spread it out, and moves with the conduction-band bottom from r²SCAN to HSE06. The level (+2/+1) isn't settled, since if the localised electron comes out too deep, it comes out too near the conduction band. The crossing (+3/+1) doesn't depend on that, and lies 1.67 eV above the valence-band top. The level (+1/0) isn't settled: at a charge of 0, its electron might trap itself in so polar a crystal, and no distortion that would trap it was calculated. It isn't known whether the defect can turn negative.", "At a charge of +3, it has 6 O at 1.86 to 1.94 Å, where Al had 6 O at 1.87 to 1.92 Å. At a charge of +1, it has 6 O at 1.92 to 2.02 Å, where Al had 6 O at 1.87 to 1.92 Å. At a charge of +2 the defect has the localised electron. 60% of its orbital is on one Mo, with 12% on another Mo nearby. The first Mo's 6 bonds to O, of 1.81 to 2.07 Å, lengthen by between 0.00 and 0.07 Å.", "These energies put the crystal 60 meV per atom above its competing phases of other formulas, so it is taken as level with them, which narrows the chemical potentials' range or fixes them.", "At a charge of +2 the defect can capture a hole from the valence-band top, which frees 1.29 eV. The atoms then move, by 1.5 amu^½ Å in mass-weighted distance, and give 0.91 eV to phonons, so the emission peaks at 0.38 eV. Of that relaxation, 0.37 eV is the correction for the cell's size, mostly for the ions' polarisation beyond it. The motion and its forces are only those within the cell. By the forces that set off that motion, the phonons' mean energy is 75 meV, and so the Huang–Rhys factor is 12. That makes the band 0.61 eV wide at half its height in the cold, and 0.65 eV at 300 K. The two states' parabolas cross 0.04 eV up, which is the classical barrier to capture without light. Any error in HSE06's gap passes into these energies. Stiff modes rule the phonons' mean energy, so the Huang–Rhys factor is a lower bound. This isn't the light of a transition within Mo's own d or f shells, which wasn't calculated. By these energies so much of what the capture frees goes to phonons that it would hardly give light, so its peak and width are only for information. The hole is taken from its band's edge, though by this method it first traps itself in this crystal, by 0.21 eV, which would lower the zero-phonon line by as much. In our tests in GaN, this method's emission peaks were 0.15 to 0.9 eV too low.", "These further numbers aren't settled. With a calculated band mass of 1.1 free-electron masses, a hydrogen-like model would bind the electron at a charge of 0 by roughly 0.023 eV.", "By this method an electron also traps itself in the perfect crystal, by 0.27 eV, so no more than the rest of its depth binds it to the defect.", "These numbers aren't settled, and are only for information. With the Fermi level at the valence-band top, the formation energy came out at −0.44 eV or less at a charge of 0. A bound isn't a run's energy, but that of the next charge with a weakly bound carrier added. Counted from the valence-band top, the runs put the level (+2/+1) at 2.04 eV.", "O₂ is taken as no richer than at 1000 K and 1 bar, and all else is at 0 K. No growth is in equilibrium with so unstable a crystal. Its own atoms' chemical potentials are on average 0.06 eV higher than those that are used, and one element's may be many times that, which would shift the formation energies, but not the levels.", "At one or more charges, the potentials at the distant atoms, on which the correction for the supercell's size is aligned, disagree among themselves. So that correction is unusually uncertain there, and the values that it's likeliest to spoil aren't given."]}, "run_times": {"this_property": ["Our DFT code, r²SCAN single point, 6 runs: from 9 s (18 atoms, 75 k-points) to 2.4 min (90 atoms, 1 k-point, spin-polarised, charged cell) on 4 vCPUs, summing to 5.6 min.", "Our DFT code, HSE06 single point (18 atoms, 108 k-points): 31 s on 16 vCPUs (AMD EPYC).", "Our DFT code, r²SCAN single point with band energies (18 atoms, 128 k-points, bands at 4 k-points): 13 s on 4 vCPUs (Intel Xeon Platinum 8375C).", "Our DFT code, r²SCAN DFPT Γ-point phonons, permittivity and Born charges with their ground state (18 atoms, 128 k-points, further k-points of its own for the field's response): 5 s on one H100 GPU.", "pydefect, finite-size charge corrections, 22 runs: 2 to 4 s each on 4 vCPUs, summing to 52 s.", "Our DFT code, r²SCAN single point with band energies (18 atoms, 128 k-points, bands at 15 k-points): 16 s on 4 vCPUs (Intel Xeon).", "Its runs, timed or not, include those on the perfect crystal, and any on an element, but not those behind its hull of competing phases."]}}